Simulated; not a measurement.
{"formula": "Ba2RhO3F", "space_group": "P4/nmm", "property": "orbital make-up of the electronic states", "method": {"name": "r²SCAN, with Löwdin's projections of the states", "program": "our DFT code", "known_error": "In our tests on 61 crystals, our DFT code and VASP agreed within 0.05 eV on a centre and 1 point on a share nine times in ten, but another choice of orbitals often changes a share by 10 to 60% of itself, and typically moves a centre by 0.1 eV, or by 0.3 for an early metal's d and 0.7 for a metal's p."}, "notes": ["Our DFT code projects the states on free atoms' orbitals, made orthogonal by Löwdin's method, and our own script averages over energy, so counts and shares are approximate.", "A shell's centre is the mean energy of the middle 80% of its filled states, over all its element's atoms, and its marks are the means around their 10% and 90% points. Its count includes its share of the bonds, so a formally empty shell has one too.", "What a shell has below the lowest energy that is counted, as in the 2s bands of N, O and F, is left out, so its count can be short.", "Energies are from the valence-band top, and states are counted down to −12 eV, or −17 for Ba 5p. A shell may have gaps between its marks, so its centre is a mean and needn't be a level. Weight in a distant band can pull a mark far out, and the centre too.", "The shares of the highest filled and the lowest empty state are means over any states that are degenerate with them. Those within 0.3 eV can differ, since a flatter band nearby can outweigh that state.", "The rest of the states lies in shells that aren't named, such as most elements' outer s, or in no orbital, as between the atoms. Most metals' empty p shells aren't projected on, so their neighbours' counts and shares take in part of that weight.", "The empty d shell of Ba is projected on for the shares, and not for the counts.", "The d shell of Ba is wide enough to take in part of the neighbours' states, so its weight in the filled states can be too high.", "These states are calculated without spin–orbit coupling, which would split Ba 5p."], "caution": "The crystal's structure or ground state is in some doubt; see the notes after the results.", "values": {"filled_shells": {"Ba 5p": {"electrons_per_atom": 5.9, "centre_eV": -12.6, "lower_mark_eV": -13.1, "upper_mark_eV": -11.3}, "Rh 4d": {"electrons_per_atom": 7.3, "centre_eV": -2.95, "lower_mark_eV": -6.0, "upper_mark_eV": -0.6}, "O 2p": {"electrons_per_atom": 5.0, "centre_eV": -3.76, "lower_mark_eV": -5.9, "upper_mark_eV": -1.3}, "F 2p": {"electrons_per_atom": 5.7, "centre_eV": -5.93, "lower_mark_eV": -6.3, "upper_mark_eV": -5.2}}, "shares_within_0.3_eV_of_the_valence_band_top_percent": {"Rh 4d": 59, "O 2p": 33, "Ba 5d": 5, "the rest": 3}, "shares_within_0.3_eV_of_the_conduction_band_bottom_percent": {"Rh 4d": 74, "O 2p": 14, "Ba 5d": 2, "the rest": 10}, "shares_of_the_highest_filled_state_percent": {"Rh 4d": 60, "O 2p": 33, "Ba 5d": 5, "the rest": 3}, "shares_of_the_lowest_empty_state_percent": {"Rh 4d": 79, "O 2p": 8, "Ba 5d": 2, "the rest": 11}}, "structure": {"origin_choice": 2, "cell": {"a": 4.052, "c": 13.689}, "sites": [["Ba", "2c", 0.25, 0.25, 0.1063], ["Ba", "2c", 0.25, 0.25, 0.3777], ["Rh", "2c", 0.25, 0.25, 0.7696], ["O", "2c", 0.25, 0.25, 0.9141], ["O", "4f", 0.75, 0.25, 0.2531], ["F", "2c", 0.25, 0.25, 0.58]], "relaxed_in": "r²SCAN", "starting_structure": "a calculated one from the Open Quantum Materials Database"}, "ground_state": {"method": "r²SCAN", "program": "our DFT code", "energy_above_hull_meV_per_atom": 58, "magnetic_order": "none"}, "notes_on_the_results": {"notes": ["The highest energy at which Ba 5p holds most of the states is −12.10 eV, and the next band begins 5.05 eV above that.", "The remaining notes are on the crystal's structure and ground state.", "In r²SCAN, a gap as narrow as this crystal's is often half the real one, or less."]}, "run_times": {"this_property": ["Our DFT code, r²SCAN single point with density of states, 2 runs (14 atoms, 243 k-points, 784-point k-mesh for the density of states): 17 to 18 s each on 16 vCPUs (AMD EPYC).", "Of these, the runs added for the analysis of the shells (methods run: r²SCAN) used 4.5 vCPU-minutes.", "Of these, the runs added for the analysis of the band edges (methods run: r²SCAN) used 4.8 vCPU-minutes.", "A calculation may also rest on runs that weren't added for it."]}}